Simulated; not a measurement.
{"formula": "LiMgTl", "space_group": "P6_3/mmc", "property": "relaxed structure and formation energy", "method": {"name": "r²SCAN", "program": "our DFT code", "known_error": "On alloys and other crystals with few anions or none in our tests, it missed measured formation enthalpies by 0.05 eV per atom and volumes by 1.5% on average. Its competing phases and elements may have used any of our builds. Put on one zero, their energies agreed within 0.13 meV per atom in nine of ten, but about one magnetic run in fifty ended in another state."}, "notes": ["A learned potential took the relaxation's first steps, and DFT finished it. No distortion of lower symmetry was looked for, except any that an order of spins or orbitals brings, so the crystal may be unstable against one.", "The values with spin–orbit coupling rest on a further run, with no atom moved. All the others leave it out. In our tests on six compounds, our DFT code and VASP differed by 0.01 eV per atom on average in the coupling's effect on the formation energy.", "The hull is built from a list of measured and predicted phases of these elements, in the same method. Most of those were relaxed by a learned potential and then loosely by DFT, which in a few left the potential's cell as it was.", "Without spin–orbit coupling, which lowers free atoms of Tl, Pb, Bi and Po, the cohesive energy is too high.", "The states at the Fermi level are averaged over about 0.1 eV.", "The formation energy is relative to bcc Li, hcp Mg and hcp Tl.", "Our list of phases has no other structure of this formula, so none was compared."], "values": {"formation_energy_eV_per_atom": -0.211, "energy_above_hull_meV_per_atom": 0, "cohesive_energy_eV_per_atom": 2.0, "band_gap_eV": 0.0, "states_at_fermi_level_per_eV_per_atom": 0.31, "unenhanced_sommerfeld_coefficient_mJ_per_K2_per_mol_of_atoms": 0.73, "density_g_per_cm3": 6.35, "volume_Å3_per_atom": 20.55, "magnetic_order": "none", "formation_energy_with_spin_orbit_eV_per_atom": -0.246, "band_gap_with_spin_orbit_eV": 0.0, "states_at_fermi_level_with_spin_orbit_per_eV_per_atom": 0.31, "dimensions_of_bonding": 3, "is_polar": false, "nearest_neighbours_Å": {"Li–Tl": 2.79, "Mg–Mg": 3.05}, "neighbours": {"Li": "5 Tl (3 at 2.79 and 2 at 3.05 Å) and 6 Mg at 3.18 Å", "Mg": "2 Mg at 3.05 Å, 6 Li at 3.18 Å and 6 Tl at 3.18 Å", "Tl": "5 Li (3 at 2.79 and 2 at 3.05 Å) and 6 Mg at 3.18 Å"}, "lowest_mixture_of_other_formulas": [{"formula": "Li3Mg3Tl2", "space_group": "R3m", "share_of_atoms": 0.615, "formation_energy_eV_per_atom": -0.214, "structure_is_by_analogy": true}, {"formula": "Li2MgTl3", "space_group": "Cmmm", "share_of_atoms": 0.308, "formation_energy_eV_per_atom": -0.185, "structure_is_from": "Alexandria"}, {"formula": "Mg2Tl", "space_group": "P-62m", "share_of_atoms": 0.077, "formation_energy_eV_per_atom": -0.06, "structure_is_from": "the Materials Project"}], "energy_above_that_mixture_meV_per_atom": -18}, "structure": {"cell": {"a": 4.832, "c": 6.095}, "sites": [["Li", "2c", "1/3", "2/3", 0.25], ["Mg", "2a", 0, 0, 0], ["Tl", "2d", "1/3", "2/3", 0.75]], "relaxed_in": "r²SCAN", "before_relaxation": {"source": "a calculated one from the Open Quantum Materials Database", "space_group": "P6_3/mmc", "cell": {"a": 4.879, "c": 6.088}, "sites": [["Li", "2c", "1/3", "2/3", 0.25], ["Mg", "2a", 0, 0, 0], ["Tl", "2d", "1/3", "2/3", 0.75]]}}, "notes_on_the_results": {"notes": ["The relaxed crystal is itself among the listed phases, one from OQMD.", "No moments survive from a start with parallel spins."]}, "run_times": {"relaxation_and_ground_state": ["The learned potential PET-MAD, first guess at the structure, which DFT may not use (6 atoms): 14 s on 4 vCPUs (AMD EPYC).", "Our DFT code, r²SCAN single point, 4 runs (6 atoms): from 5 s (384 k-points, light settings) to 9 s (384 k-points, spin-polarised, light settings) on 4 vCPUs (Intel Xeon), summing to 32 s.", "Our DFT code, r²SCAN relaxation (6 atoms, 384 k-points, 5 steps): 13 s on 4 vCPUs (Intel Xeon).", "Our DFT code, r²SCAN single point with band energies (6 atoms, 448 k-points, bands at 162 k-points): 12 s on 4 vCPUs (Intel Xeon).", "Our DFT code, r²SCAN single point with density of states (6 atoms, 180 k-points, 1,440-point k-mesh for the density of states): 17 s on 4 vCPUs (Intel Xeon).", "Our DFT code, r²SCAN+SOC single point with density of states (6 atoms, 180 k-points, 1,440-point k-mesh for the density of states): 10 s on 16 vCPUs (Intel Xeon).", "Together these used 8.5 vCPU-minutes."]}}